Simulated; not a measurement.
{"formula": "Y2Ir", "space_group": "Pnma", "property": "plasma frequency and Fermi velocity", "method": {"name": "r²SCAN", "program": "The DFT code and BoltzTraP2 26.3.1", "known_error": "In our tests on 28 metals, its plasma frequencies missed the measured ones by 13% in the median and were mostly too high, most of all in the magnets Fe and FeSn, at 1.7 and 2.6 times the measured."}, "notes": ["BoltzTraP2 interpolated the bands from 840 irreducible k-points. The sums over the Fermi surface are at 300 K, without spin–orbit coupling. The plasma frequency is Drude's, unscreened. All electrons are taken to have one mean free path λ, which isn't calculated. Correlations that make electrons heavier are left out."], "structure": {"cell": {"a": 7.232, "b": 4.606, "c": 8.818}, "sites": [["Y", "4c", 0.006, 0.25, 0.1608], ["Y", "4c", 0.1411, 0.25, 0.5823], ["Ir", "4c", 0.243, 0.25, 0.9095]], "relaxed_in": "r²SCAN", "starting_structure": "a calculated one from the Open Quantum Materials Database"}, "values": {"plasma_frequency_eV": 2.67, "rms_fermi_velocity_1e5_m_per_s": 2.58, "resistivity_times_mean_free_path_1e-16_ohm_m2": 19.0, "lowest_plasma_frequency_eV": 1.93, "highest_plasma_frequency_eV": 3.51, "resistivity_times_mean_free_path_along_best_axis_1e-16_ohm_m2": 11.5, "resistivity_times_mean_free_path_along_worst_axis_1e-16_ohm_m2": 35.1}, "ground_state": {"method": "r²SCAN", "program": "dft", "energy_above_hull_meV_per_atom": 27, "magnetic_order": "none"}, "notes_on_the_results": {"notes": ["The plasma frequency is 3.51 eV along b, 2.30 along a and 1.93 along c, with a root mean square of 2.67. On their own k-mesh, these sums have 1.00 states per eV and atom at the Fermi level.", "The resistivity times λ is 11.5 × 10⁻¹⁶ Ω m² along b, 23.5 along a and 35.1 along c, with a harmonic mean of 19.0."]}, "run_times": {"this_property": ["r²SCAN single point with band energies, 7 runs (12 atoms, 144 k-points): from 12 s (bands at 60 k-points) to 39 s (bands at 840 k-points) on 16 vCPUs (AMD EPYC), summing to 2.5 min.", "BoltzTraP2, band interpolation and Boltzmann transport, 4 runs (12 atoms, 8 bands): from 2 s (60 irreducible k-points) to 5 s (840 irreducible k-points) on 4 vCPUs (AMD EPYC), summing to 13 s.", "Together these used 40 vCPU-minutes."]}}